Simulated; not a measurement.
{"material": "amorphous Hf₄₄La₃₇Al₁₉ oxide", "family": "amorphous high-κ oxides", "design": {"base": "Hf", "second": "Al", "second_percent": 19, "third": "La", "third_percent": 37, "fourth": null, "fourth_percent": 0, "nitrogen": 0}, "nominal_atomic_percent": {"Al": 6.99, "Hf": 16.18, "La": 13.6, "O": 63.24}, "method": "One cell of this glass, which learned potentials quenched from the melt and DFT then relaxed. One cell's values scatter about the glass's. Springs kept the hot anions from pairing. So fast a quench leaves more disorder than a real glass has, and the composition may really crystallise or unmix. VASP then calculated the cells in r²SCAN+rVV10 at one k-point, without spin. A cell counts as relaxed if no force is over 0.15 eV/Å. A learned potential proposes how the ions follow a strain or a field, and directions in which it slides are pinned. That can leave one cell's modulus a fifth too high. The moduli are Voigt's averages, an upper bound. Neighbours are counted within 1.32 times the cation's usual distance to its three nearest anions, and their means are over the cations. The mean bond length averages each kind of bond's median. The formation energy is from the elements' crystals and molecules, whose runs had their own cutoff and k-meshes, with no correction. The electrons' responses are plain r²SCAN's. The spectrum is of independent electrons on a finer mesh, with the empty bands raised by HSE06's shift. Tauc's line is fitted where α is 30,000 to 200,000 per cm, and no gap is given where it ends well below the cells' lowest transitions. The index is at 633 nm, from ε∞ in a finite field, with that spectrum's dispersion.", "check_against_measurements": {"summary": "Against measurements on dense films and bulk glasses of oxides and oxynitrides, this method's mean error, and its root-mean-square error in a change, were: density 1% low and 5% (45 cases); Young's modulus 18% low and 21% (29 cases); index 1% high and 3% (34 cases); dielectric constant κ 3% low and 37% (76 cases); Tauc gap 13% low and 23% (31 cases, and 1 with no value). Over amorphous materials of all sorts, they were 1% high and 2% for 50 bond lengths, and 1% high and 13% for 53 coordination numbers. No formation energy or thermal conductivity was compared.", "properties": {"density": {"bar": "met", "least_change_taken_as_resolved": "12%"}, "Young's modulus": {"bar": "missed, with an error in a change of 21% (23% among films), against a bar of 11% and 64% for predicting no change", "least_change_taken_as_resolved": "26%"}, "refractive index": {"bar": "missed, with an error in a change of 4.1% among films, against a bar of 3.5% and 19% for predicting no change", "least_change_taken_as_resolved": "7%"}, "dielectric constant κ": {"bar": "missed, with an error in a change of 37% (45% among films), against a bar of 15% and 90% for predicting no change", "least_change_taken_as_resolved": "57%"}, "Tauc gap": {"bar": "missed, with an error in a change of 23%, against a bar of 9% and 39% for predicting no change", "least_change_taken_as_resolved": "26%"}, "mean bond length": {"bar": "missed, with an error in a change of 2.7% among films, against a bar of 2% and 22% for predicting no change", "least_change_taken_as_resolved": "4%"}, "mean coordination number": {"bar": "missed, with an error in a change of 13% (15% among films), against a bar of 10% and 69% for predicting no change", "least_change_taken_as_resolved": "17%"}}}, "known_limit": "In the comparison with measurements, five of nine films with much La or Zr had a calculated κ of 1.6 to 1.8 times the measured one, though two of LaLuO₃ had a third too little. So a rise in κ that comes from adding either may not be real.", "atoms_in_the_cell": {"Al": 7, "Hf": 16, "La": 13, "O": 62}, "density_g_per_cm3": 7.142, "youngs_modulus_gpa": 111.419, "mean_coordination": 6.278, "mean_bond_length_angstrom": 2.262, "formation_energy_ev_per_atom": -3.68, "static_dielectric_constant": 20.753, "refractive_index": 2.001, "tauc_gap_ev": 5.629, "bulk_modulus_gpa": 97.263, "shear_modulus_gpa": 42.557, "electronic_dielectric_constant": 3.899, "hse06_gap_between_levels_at_gamma_ev": 5.296, "failures": [], "structure_from_the_learned_potential": {"cubic_cell_side_angstrom": 11.085, "positions_angstrom": {"Al": [[9.277, 4.814, 10.141], [4.886, 3.649, 8.08], [4.111, 10.337, 5.211], [10.144, 1.348, 9.004], [3.529, 5.502, 9.924], [6.385, 9.255, 3.172], [6.222, 4.667, 0.56]], "Hf": [[1.079, 3.809, 4.163], [3.987, 2.247, 4.978], [6.841, 0.682, 5.416], [9.018, 0.384, 2.233], [7.106, 2.143, 10.64], [2.086, 0.672, 10.121], [8.741, 9.248, 7.472], [9.803, 8.773, 3.826], [7.735, 3.533, 7.64], [2.364, 7.17, 4.438], [1.921, 3.102, 7.53], [0.367, 2.65, 0.849], [6.877, 9.498, 0.022], [1.625, 10.239, 3.476], [3.715, 7.639, 7.2], [7.989, 6.735, 2.254]], "La": [[4.337, 0.813, 1.602], [10.294, 9.113, 10.573], [1.02, 9.735, 7.215], [9.983, 5.762, 6.137], [10.336, 1.244, 5.699], [8.173, 3.455, 3.397], [0.692, 6.388, 9.095], [3.478, 4.612, 1.73], [3.189, 8.694, 0.124], [5.147, 10.954, 8.46], [6.904, 6.875, 9.184], [0.24, 6.252, 1.549], [6.511, 6.495, 5.553]], "O": [[2.207, 5.378, 11.03], [3.177, 6.987, 9.039], [6.416, 0.341, 10.448], [6.432, 7.544, 3.41], [5.468, 3.042, 0.543], [8.664, 2.263, 9.298], [1.093, 4.043, 2.173], [10.302, 3.466, 4.781], [5.35, 8.872, 9.929], [3.145, 9.081, 4.322], [5.877, 2.254, 4.309], [3.848, 11.024, 10.61], [2.312, 2.064, 0.616], [10.579, 8.239, 8.254], [8.092, 9.745, 3.142], [10.68, 3.983, 10.738], [9.948, 10.877, 8.202], [8.032, 1.921, 6.524], [9.785, 9.584, 5.716], [0.748, 8.345, 3.756], [7.156, 10.436, 6.961], [9.69, 7.897, 1.905], [8.24, 7.327, 7.045], [9.135, 4.814, 8.344], [4.838, 0.711, 6.179], [7.59, 4.418, 10.572], [10.368, 1.961, 2.315], [3.385, 0.523, 3.966], [0.128, 2.121, 7.833], [0.912, 5.685, 4.569], [2.736, 1.369, 8.435], [7.959, 4.564, 5.815], [3.178, 3.561, 3.711], [1.083, 10.995, 5.262], [5.662, 7.624, 7.395], [6.047, 2.454, 8.663], [7.23, 7.556, 0.572], [0.026, 1.114, 10.505], [8.058, 8.983, 9.413], [3.948, 3.319, 6.649], [9.788, 6.465, 10.452], [4.012, 6.578, 5.511], [10.695, 10.483, 2.898], [8.397, 1.058, 4.101], [8.679, 10.444, 0.552], [1.565, 9.918, 9.585], [9.236, 5.144, 2.197], [0.93, 4.806, 7.437], [3.426, 4.088, 8.936], [7.856, 1.913, 1.403], [5.75, 10.155, 4.506], [6.127, 4.861, 7.783], [1.743, 7.608, 6.519], [5.638, 9.854, 1.679], [2.421, 10.395, 1.634], [8.897, 6.999, 4.294], [2.737, 6.592, 2.557], [1.733, 2.513, 5.61], [6.567, 5.08, 2.206], [1.052, 7.846, 0.074], [5.02, 5.667, 10.827], [3.645, 9.63, 6.89]]}}, "structure_relaxed_by_dft": {"cubic_cell_side_angstrom": 11.075, "positions_angstrom": {"Al": [[9.258, 4.824, 10.158], [4.888, 3.626, 8.084], [4.097, 10.341, 5.21], [10.141, 1.349, 8.981], [3.534, 5.472, 9.917], [6.366, 9.243, 3.183], [6.22, 4.673, 0.566]], "Hf": [[1.119, 3.865, 4.216], [3.972, 2.255, 4.972], [6.818, 0.708, 5.421], [8.97, 0.387, 2.213], [7.082, 2.146, 10.614], [2.078, 0.632, 10.193], [8.73, 9.253, 7.464], [9.804, 8.798, 3.809], [7.761, 3.537, 7.623], [2.38, 7.201, 4.411], [1.925, 3.063, 7.523], [0.383, 2.705, 0.835], [6.857, 9.483, 0.018], [1.634, 10.257, 3.46], [3.686, 7.597, 7.186], [7.982, 6.738, 2.252]], "La": [[4.39, 0.82, 1.583], [10.264, 9.024, 10.566], [1.027, 9.715, 7.252], [9.979, 5.85, 6.156], [10.345, 1.228, 5.631], [8.186, 3.446, 3.387], [0.672, 6.277, 9.15], [3.503, 4.599, 1.738], [3.189, 8.637, 0.15], [5.128, 10.925, 8.461], [6.92, 6.858, 9.177], [0.279, 6.284, 1.667], [6.488, 6.462, 5.549]], "O": [[2.218, 5.328, 11.038], [3.138, 6.936, 9.021], [6.419, 0.331, 10.44], [6.415, 7.532, 3.415], [5.441, 3.057, 0.523], [8.674, 2.279, 9.316], [1.097, 4.024, 2.228], [10.324, 3.436, 4.726], [5.341, 8.842, 9.912], [3.165, 9.095, 4.286], [5.877, 2.282, 4.32], [3.875, 10.998, 10.614], [2.327, 2.062, 0.669], [10.561, 8.151, 8.208], [8.073, 9.716, 3.125], [10.725, 4.062, 10.7], [9.953, 10.835, 8.231], [8.044, 1.913, 6.52], [9.796, 9.563, 5.714], [0.76, 8.362, 3.673], [7.145, 10.437, 6.961], [9.683, 7.917, 1.89], [8.21, 7.34, 7.01], [9.136, 4.834, 8.355], [4.802, 0.718, 6.172], [7.583, 4.406, 10.575], [10.248, 2.005, 2.187], [3.383, 0.542, 3.925], [0.084, 2.132, 7.772], [0.876, 5.766, 4.503], [2.669, 1.333, 8.476], [7.989, 4.576, 5.811], [3.207, 3.656, 3.765], [1.141, 10.957, 5.289], [5.63, 7.575, 7.397], [6.053, 2.429, 8.659], [7.212, 7.54, 0.573], [0.044, 1.175, 10.478], [8.03, 8.964, 9.392], [3.951, 3.291, 6.662], [9.708, 6.497, 10.435], [3.999, 6.558, 5.485], [10.677, 10.57, 2.975], [8.364, 1.032, 4.095], [8.673, 10.403, 0.546], [1.559, 9.873, 9.624], [9.231, 5.151, 2.158], [0.968, 4.788, 7.371], [3.422, 4.054, 8.939], [7.715, 1.85, 1.436], [5.742, 10.162, 4.509], [6.137, 4.832, 7.771], [1.742, 7.625, 6.452], [5.63, 9.827, 1.68], [2.377, 10.387, 1.588], [8.904, 7.02, 4.268], [2.773, 6.628, 2.519], [1.76, 2.486, 5.596], [6.566, 5.07, 2.216], [1.055, 7.769, 0.08], [5.024, 5.678, 10.812], [3.655, 9.597, 6.88]]}}, "run_times": ["melt and quench on the learned potential PET-MAD-S 1.6 (with VASP's single points, to correct its pressure), 6 runs (98 to 103 atoms): 3,950 to 6,711 s each on 4 vCPUs (AMD EPYC, Intel Xeon).", "r²SCAN+rVV10 relaxation in VASP, 6 runs (98 to 103 atoms): 495 to 1,494 s each on 16 vCPUs (AMD EPYC, Intel Xeon).", "r²SCAN response to a field in VASP, 4 runs (98 atoms): 2,102 to 3,294 s each on 16 vCPUs (AMD EPYC).", "r²SCAN+rVV10 force constants in VASP, 4 runs (98 atoms): 948 to 1,535 s each on 16 vCPUs (AMD EPYC, Intel Xeon).", "r²SCAN+rVV10 elastic constants in VASP, 6 runs (98 to 103 atoms): 1,423 to 3,189 s each on 16 vCPUs (AMD EPYC, Intel Xeon).", "HSE06 levels in VASP, 4 runs (98 atoms): 256 to 419 s each on 16 vCPUs (AMD EPYC, Intel Xeon).", "r²SCAN optical spectrum in VASP, 4 runs (98 atoms): 607 to 1,247 s each on 16 vCPUs (AMD EPYC, Intel Xeon)."]}